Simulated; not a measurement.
{"property": "hyperfine couplings of a paramagnetic defect, as ESR and ENDOR would see them", "host": "wurtzite AlN", "formula": "AlN", "defect": "Hf on a site of Al next to Mg on a site of Al", "symbol": "Hf_Al–Mg_Al", "charge": -1, "spin_S": "1/2", "method": "Every coupling is calculated by DFT, and not measured, in the plane-wave PAW program VASP 6.6.1 (a patched build), with the tensors as in Szász, Hornos, Marsman and Gali (Phys. Rev. B 88, 075202). Each is under its method's name: the screened hybrid HSE06; DD-PBE0, an unscreened hybrid with a share of 1/ε∞ = 0.236 of exact exchange (with ε∞ from r²SCAN in our DFT code); the meta-GGA r²SCAN; or the GGA PBEsol. With less exact exchange a trapped carrier tends to spread further. The cell has 160 sites, on r²SCAN's lattice from our DFT code, with the Γ point alone, a cutoff of 405 eV and the PAW files Al_GW, Hf_sv, Mg_pv and N. The starting structure and the spin came from an earlier search over sites, shapes and spins, in r²SCAN and HSE06 in our DFT code. HSE06 relaxed it at that spin, aiming at forces under 0.05 eV/Å. Each method was then made self-consistent at that one structure and spin, from HSE06's orbitals. To show the one k-point's error, which is probably smaller in the hybrids, PBEsol was also run on a 2×2×2 Monkhorst–Pack mesh. The contact term includes VASP's perturbative term for the core's polarisation at N, which VASP finds with a GGA's potential in every method. It leaves out the frozen core's polarisation at Al, Hf and Mg. No quadrupole coupling is given for Hf, as the field gradient there depends too much on the PAW file or on spin–orbit coupling. The calculation is scalar-relativistic, with no spin–orbit coupling, and so has no g shift and no orbital term. It has no vibrations either. Nuclear spins, moments and abundances are from EasySpin's table, after Stone (IAEA INDC(NDS)-0658 and 0650).", "lab_check": "Couplings of a host's own d metal, or of a guest like it, with spin in its d shell are hardly checked, and may be as poor as those of other transition metals. For transition-metal guests' own nuclei, the method missed its check against 28 measured couplings: HSE06's median error in a coupling's size was 39%, with 8 within 30%. DD-PBE0's was 39%, r²SCAN's 51% and PBEsol's 48%. Even the 16 d³ and d⁵ ions of V to Fe, which have little orbital moment, were all too small in size in HSE06, by 30 to 57%. The 5 d⁷ and d⁸ ions of Co, Ni and Cu, whose orbital term is left out, were all too large, by 15 to 216%. For nuclei other than transition-metal guests' own, the method passed its check against 73 measured couplings of 45 centres: HSE06's median error in a coupling's size was 7%, with 65 within 30%. DD-PBE0's was 7%, r²SCAN's 10% and PBEsol's 19%. HSE06's median error in 16 measured quadrupole couplings' sizes was 8%, and 58 of 71 centres had the point group of their source's model. Signs weren't checked, and many of the measured values were read from abstracts or from others' tables. Another 8 measured centres have no finished calculation.", "known_error": "In tests in HSE06 on a few centres, the largest coupling of the atom with the most spin changed by up to 7% in a cell twice as large (5 centres, in SiC, AlN, Si₃N₄ and HfO₂), by up to 3% with a higher cutoff and finer grids (9 centres), and by under 1% when relaxed further (10). In the first two of those tests, weaker couplings changed by up to 11% and 6%. All of those were at the Γ point. For five more centres in smaller cells of InGaZnO₄, In₂O₃ and ZnO, three of them at a mean-value point, the higher cutoff and finer grids changed none by over 4%. In narrower gaps the spin reaches further, and the errors are larger: for Se⁺ in Si, in PBEsol, 512 sites on a mesh changed the nearest Si's coupling by about 20%, and a weaker one by over a factor of two. Each PAW file was tested on a few small radicals or free ions, against all-electron X2C in PySCF in the same functional, with the coupling's operator by our own code. Each isotope below has VASP's error in a for the worst test with s-like spin, and for the worst with pure p or d spin, whose a comes from polarisation alone, where there was such a test. Those errors are percentages of the all-electron HSE06 value, and a positive one lies on the side away from zero. With p or d spin, much of r²SCAN's and PBEsol's difference from HSE06 in a is this error in the core's treatment, so b and the atoms' spins compare the functionals more fairly. The field gradients weren't tested in that way. Quadrupole couplings of B, Zn, Ga, Ge and In may be somewhat off. Searching 61 defects again, with three times the random moves, found a lower state at 7 of their 183 stable charges (4%).", "definitions": "Couplings are for H = S·A·I, with the state's whole spin S, and include the sign of the isotope's magnetic moment. The isotropic part a is the contact term. The axial part b is half of the dipolar principal value of largest size, so an axial tensor has a + 2b along its axis and a − b across it. At g = 2, 28.0 MHz splits a line by 1 mT. Vzz is the electric field gradient's principal value of largest size, and η is |Vxx − Vyy|/|Vzz|. In the methods other than HSE06, b and Vzz are from the principal values whose axes lie nearest to HSE06's. An atom's spin is the net spin, in electrons, of all the space that is nearer to it than to any other atom, so a vacancy's is shared among its neighbours. The parts by angular momentum are those within its PAW sphere, which misses much of a diffuse orbital and can take in some of a neighbour's. Places are in Å from the defect's middle. They and the axes are in the Cartesian frame of the primitive cell below. A small v is a vacancy.", "notes": ["Spin lies in the d shell of Hf. Except in high-spin d⁵ and octahedral d³, the missing orbital term can change its couplings by up to a factor of three, or even their sign.", "The quadrupole coupling of Al may be somewhat too small, through its PAW file."], "structure_in_HSE06": {"in_words": "One Hf lies on a 4-fold site of Al, with 5 N at 2.04 to 2.92 Å. One Mg lies on a 4-fold site of Al, with 4 N at 2.01 to 2.07 Å. Those two atoms are 3.11 Å apart.", "atoms_as_element_x_y_z_spin": ["Hf 0.85 0.49 1.21 0.31", "Mg -0.85 -0.49 -1.21 0.00", "N -2.49 0.50 -1.80 0.00", "N -0.81 -2.41 -1.80 0.00", "N 2.45 -0.61 0.61 0.03", "N 0.70 2.43 0.62 0.03", "N 0.86 0.50 -1.72 0.00", "N -0.91 -0.53 0.86 0.03", "N 0.73 0.42 3.32 0.05"]}, "spin_on_all_atoms_by_element": {"HSE06": {"Al": 0.37, "Hf": 0.32, "Mg": 0.0, "N": 0.32}, "DD-PBE0": {"Al": 0.37, "Hf": 0.31, "Mg": 0.0, "N": 0.32}, "r²SCAN": {"Al": 0.36, "Hf": 0.3, "Mg": 0.0, "N": 0.34}, "PBEsol": {"Al": 0.39, "Hf": 0.26, "Mg": 0.0, "N": 0.35}, "PBEsol on the mesh": {"Al": 0.38, "Hf": 0.3, "Mg": 0.0, "N": 0.33}}, "isotopes": {"¹⁷⁷Hf": {"I": "7/2", "γ/2π_MHz/T": 1.728, "Q_barn": 3.37, "natural_abundance_percent": 18.6, "tests_on_radicals": {"with pure d spin": "none", "with s-like spin": {"all_electron_a_in_HSE06_MHz": 511, "VASP's_error_percent": {"HSE06": 10, "r²SCAN": 10, "PBEsol": 12}}, "VASP's_error_in_b_in_HSE06_percent": -7}}, "²⁵Mg": {"I": "5/2", "γ/2π_MHz/T": -2.608, "Q_barn": 0.199, "natural_abundance_percent": 10.0, "tests_on_radicals": {"with s-like spin": {"all_electron_a_in_HSE06_MHz": -177, "VASP's_error_percent": {"HSE06": 0, "r²SCAN": -6, "PBEsol": 0}}, "VASP's_error_in_b_in_HSE06_percent": 1}}, "²⁷Al": {"I": "5/2", "γ/2π_MHz/T": 11.103, "Q_barn": 0.1466, "natural_abundance_percent": 100.0, "tests_on_radicals": {"with s-like spin": {"all_electron_a_in_HSE06_MHz": 640, "VASP's_error_percent": {"HSE06": -1, "r²SCAN": -5, "PBEsol": 0}}, "with pure p spin": {"all_electron_a_in_HSE06_MHz": -118, "VASP's_error_percent": {"HSE06": 4, "r²SCAN": 11, "PBEsol": -4}}, "VASP's_error_in_b_in_HSE06_percent": 0}}, "¹⁴N": {"I": "1", "γ/2π_MHz/T": 3.078, "Q_barn": 0.02044, "natural_abundance_percent": 99.632, "tests_on_radicals": {"with s-like spin": {"all_electron_a_in_HSE06_MHz": 127, "VASP's_error_percent": {"HSE06": 2, "r²SCAN": 13, "PBEsol": 5}}, "with pure p spin": {"all_electron_a_in_HSE06_MHz": 26.2, "VASP's_error_percent": {"HSE06": 6, "r²SCAN": 67, "PBEsol": 22}}, "VASP's_error_in_b_in_HSE06_percent": 3}}}, "about_the_shells": "No symmetry was imposed on the runs. The approximate point group has those of the crystal's operations that keep the nearby atoms within 0.07 Å (0.2 Å in a flexible network, if its bonds match), and the main spins and their couplings within 15%, in HSE06 or on a mesh if one was run. Spins and tensors are averaged over it, since the supercell and its k-point often have less symmetry than the defect. Where they split like nuclei by more than that, the group found is too low. A shell is the nuclei of one element that lie about as far from the defect's middle and whose principal values match within about 5% of the largest, by symmetry or by chance. Its values are their mean, and its place, neighbours and axis are those of one of them. Only the defect's own atoms, those with the most spin and the most strongly coupled are given, and none that lies nearly as close to the defect's image in the next cell. The values are for one frozen structure, whose spin can be gathered on fewer atoms than ESR finds. A real centre that hops or tunnels between like distortions shows their average, and one on another of the host's sites may differ.", "approximate_point_group": "Cs", "shells": [{"nucleus": "¹⁷⁷Hf", "count": 1, "role": "the defect's own and the one with the most spin in HSE06", "place_Å": "0.85 0.49 1.21", "neighbours": "5 N at 2.04 to 2.92 Å", "spin_on_each_atom": {"HSE06": 0.315, "DD-PBE0": 0.312, "r²SCAN": 0.302, "PBEsol": 0.256, "PBEsol on the mesh": 0.296}, "spin_in_its_sphere_in_HSE06": {"s": 0.003, "p": 0.014, "d": 0.183}, "isotropic_a_MHz": {"HSE06": 89.5, "DD-PBE0": 89.3, "r²SCAN": 94.8, "PBEsol": 89.8, "PBEsol on the mesh": 79.5}, "axial_b_MHz": {"HSE06": 24.9, "DD-PBE0": 25.0, "r²SCAN": 24.0, "PBEsol": 20.2, "PBEsol on the mesh": 23.3}, "principal_values_in_HSE06_MHz": [139, 66.5, 62.7], "axis_of_b_in_HSE06": "0.84 0.49 0.22"}, {"nucleus": "²⁵Mg", "count": 1, "role": "the defect's own", "place_Å": "-0.85 -0.49 -1.21", "from_the_nearest_atom_with_the_most_spin_Å": 3.11, "neighbours": "4 N at 2.01 to 2.07 Å", "spin_on_each_atom": {"HSE06": 0.0, "DD-PBE0": 0.0, "r²SCAN": 0.0, "PBEsol": 0.001, "PBEsol on the mesh": 0.001}, "isotropic_a_MHz": {"HSE06": 0.01, "DD-PBE0": 0.01, "r²SCAN": 0.08, "PBEsol": 0.24, "PBEsol on the mesh": -0.18}, "axial_b_MHz": {"HSE06": -0.05, "DD-PBE0": -0.05, "r²SCAN": -0.04, "PBEsol": -0.04, "PBEsol on the mesh": -0.05}, "principal_values_in_HSE06_MHz": [-0.09, 0.07, 0.06], "quadrupole_coupling_eQVzz/h_MHz": {"HSE06": 5.54, "DD-PBE0": 5.52, "r²SCAN": 5.77, "PBEsol": 5.54, "PBEsol on the mesh": 5.36}, "η_in_HSE06": 0.6}, {"nucleus": "²⁷Al", "count": 1, "place_Å": "-0.84 -0.49 3.80", "from_the_nearest_atom_with_the_most_spin_Å": 3.25, "neighbours": "4 N at 1.87 to 1.91 Å", "spin_on_each_atom": {"HSE06": 0.011, "DD-PBE0": 0.011, "r²SCAN": 0.011, "PBEsol": 0.013, "PBEsol on the mesh": 0.012}, "spin_in_its_sphere_in_HSE06": {"s": 0.004, "p": 0.004, "d": 0.001}, "isotropic_a_MHz": {"PBEsol": 47.5, "PBEsol on the mesh": 35.2}, "axial_b_MHz": {"HSE06": 1.76, "DD-PBE0": 1.77, "r²SCAN": 1.74, "PBEsol": 1.5, "PBEsol on the mesh": 1.88}, "principal_values_in_HSE06_MHz": [42.5, 37.3, 37.2], "axis_of_b_in_HSE06": "0.87 0.50 -0.03", "quadrupole_coupling_eQVzz/h_MHz": {"HSE06": 3.3, "DD-PBE0": 3.3, "r²SCAN": 3.19, "PBEsol": 3.05, "PBEsol on the mesh": 3.14}, "η_in_HSE06": 0.24}, {"nucleus": "¹⁴N", "count": 1, "place_Å": "3.89 2.25 0.69", "from_the_nearest_atom_with_the_most_spin_Å": 3.55, "neighbours": "4 Al at 1.87 to 1.90 Å", "spin_on_each_atom": {"HSE06": 0.046, "DD-PBE0": 0.047, "r²SCAN": 0.049, "PBEsol": 0.041, "PBEsol on the mesh": 0.043}, "spin_in_its_sphere_in_HSE06": {"s": 0.008, "p": 0.019}, "isotropic_a_MHz": {"HSE06": 25.6, "DD-PBE0": 25.7, "r²SCAN": 28.5, "PBEsol": 27.5, "PBEsol on the mesh": 21.3}, "core's_part_of_a_in_HSE06_MHz": -0.96, "axial_b_MHz": {"HSE06": 1.55, "DD-PBE0": 1.55, "r²SCAN": 1.67, "PBEsol": 1.19, "PBEsol on the mesh": 1.43}, "principal_values_in_HSE06_MHz": [28.7, 24.1, 24.0], "axis_of_b_in_HSE06": "0.77 0.45 -0.45", "quadrupole_coupling_eQVzz/h_MHz": {"HSE06": 0.12, "DD-PBE0": 0.12, "r²SCAN": 0.11, "PBEsol": 0.05, "PBEsol on the mesh": 0.08}, "η_in_HSE06": 0.91}, {"nucleus": "²⁷Al", "count": 2, "place_Å": "2.32 3.08 1.35", "from_the_nearest_atom_with_the_most_spin_Å": 2.98, "neighbours": "4 N at 1.89 to 1.93 Å", "spin_on_each_atom": {"HSE06": 0.123, "DD-PBE0": 0.123, "r²SCAN": 0.121, "PBEsol": 0.104, "PBEsol on the mesh": 0.115}, "spin_in_its_sphere_in_HSE06": {"s": 0.002, "p": 0.015, "d": 0.013}, "isotropic_a_MHz": {"PBEsol": 24.8, "PBEsol on the mesh": 19.7}, "axial_b_MHz": {"HSE06": 7.98, "DD-PBE0": 8.01, "r²SCAN": 7.98, "PBEsol": 6.8, "PBEsol on the mesh": 7.96}, "principal_values_in_HSE06_MHz": [28.1, 4.17, 4.14], "axis_of_b_in_HSE06": "0.11 0.96 -0.27", "quadrupole_coupling_eQVzz/h_MHz": {"HSE06": -1.5, "DD-PBE0": -1.5, "r²SCAN": -1.43, "PBEsol": -1.48, "PBEsol on the mesh": -1.42}, "η_in_HSE06": 0.35}, {"nucleus": "²⁷Al", "count": 1, "caution": "Some of these results are doubtful; see the notes after them.", "place_Å": "5.42 3.13 1.31", "from_the_nearest_atom_with_the_most_spin_Å": 5.27, "neighbours": "4 N at 1.87 to 1.90 Å", "spin_on_each_atom": {"HSE06": 0.009, "DD-PBE0": 0.009, "r²SCAN": 0.009, "PBEsol": 0.01, "PBEsol on the mesh": 0.008}, "spin_in_its_sphere_in_HSE06": {"s": 0.002, "p": 0.002, "d": 0.001}, "isotropic_a_MHz": {"HSE06": 20.2, "DD-PBE0": 20.4, "r²SCAN": 22.4, "PBEsol": 26.2, "PBEsol on the mesh": 16.5}, "axial_b_MHz": {"HSE06": 0.98, "DD-PBE0": 0.99, "r²SCAN": 1.06, "PBEsol": 0.83, "PBEsol on the mesh": 0.86}, "principal_values_in_HSE06_MHz": [22.1, 19.4, 19.0], "axis_of_b_in_HSE06": "0.49 0.28 0.82", "quadrupole_coupling_eQVzz/h_MHz": {"HSE06": 2.2, "DD-PBE0": 2.2, "r²SCAN": 2.15, "PBEsol": 2.04, "PBEsol on the mesh": 2.06}, "η_in_HSE06": 0.29, "notes_on_the_results": {"caution": ["Between the one k-point and the mesh, PBEsol differs by over a third in this shell's largest hyperfine coupling, so every method is rough there."]}}, {"nucleus": "¹⁴N", "count": 2, "place_Å": "2.31 3.14 3.26", "from_the_nearest_atom_with_the_most_spin_Å": 3.66, "neighbours": "4 Al at 1.87 to 1.91 Å", "spin_on_each_atom": {"HSE06": 0.037, "DD-PBE0": 0.037, "r²SCAN": 0.038, "PBEsol": 0.034, "PBEsol on the mesh": 0.036}, "spin_in_its_sphere_in_HSE06": {"s": 0.005, "p": 0.011}, "isotropic_a_MHz": {"PBEsol": 18.1, "PBEsol on the mesh": 12.8}, "core's_part_of_a_in_HSE06_MHz": -0.55, "axial_b_MHz": {"HSE06": 0.99, "DD-PBE0": 1.0, "r²SCAN": 1.08, "PBEsol": 0.8, "PBEsol on the mesh": 0.93}, "principal_values_in_HSE06_MHz": [17.0, 14.1, 14.0], "axis_of_b_in_HSE06": "0.12 0.67 0.73", "quadrupole_coupling_eQVzz/h_MHz": {"HSE06": -0.13, "DD-PBE0": -0.13, "r²SCAN": -0.13, "PBEsol": -0.1, "PBEsol on the mesh": -0.12}, "η_in_HSE06": 0.61}, {"nucleus": "¹⁴N", "count": 1, "caution": "Some of these results are doubtful; see the notes after them.", "place_Å": "0.73 0.42 3.32", "from_the_nearest_atom_with_the_most_spin_Å": 2.12, "neighbours": "3 Al at 1.87 to 1.89 Å and 1 Hf at 2.12 Å", "spin_on_each_atom": {"HSE06": 0.051, "DD-PBE0": 0.051, "r²SCAN": 0.05, "PBEsol": 0.046, "PBEsol on the mesh": 0.051}, "spin_in_its_sphere_in_HSE06": {"s": 0.002, "p": 0.009}, "isotropic_a_MHz": {"HSE06": 5.88, "DD-PBE0": 5.96, "r²SCAN": 7.99, "PBEsol": 8.84, "PBEsol on the mesh": 4.09}, "core's_part_of_a_in_HSE06_MHz": -0.62, "axial_b_MHz": {"HSE06": 1.27, "DD-PBE0": 1.28, "r²SCAN": 1.31, "PBEsol": 1.05, "PBEsol on the mesh": 1.27}, "principal_values_in_HSE06_MHz": [8.43, 4.7, 4.5], "axis_of_b_in_HSE06": "0.85 0.49 -0.20", "quadrupole_coupling_eQVzz/h_MHz": {"HSE06": 0.61, "DD-PBE0": 0.61, "r²SCAN": 0.6, "PBEsol": 0.55, "PBEsol on the mesh": 0.59}, "η_in_HSE06": 0.73, "notes_on_the_results": {"caution": ["Between the one k-point and the mesh, PBEsol differs by over a third in this shell's largest hyperfine coupling, so every method is rough there."]}}], "agreement_between_methods": {"about": "Each is against HSE06. The overlap is 1 − Σ|s − s′|/Σ(|s| + |s′|) over all atoms, and is 1 where their spins are the same. The counts and the mean are over the shells above that have a principal value of 5 MHz or more in HSE06, and the mean is of the changes' sizes, in the principal value whose axis lies nearest to that of HSE06's largest. DD-PBE0 has nearly HSE06's share of exact exchange in this host, so their agreement is little test.", "DD-PBE0": {"overlap_of_the_atoms'_spins": 1.0, "shells_with_the_same_sign_of_a": "7 of 7", "same_strongest_shell": true, "mean_change_in_the_largest_principal_value_percent": 1}, "r²SCAN": {"overlap_of_the_atoms'_spins": 0.98, "shells_with_the_same_sign_of_a": "7 of 7", "same_strongest_shell": true, "mean_change_in_the_largest_principal_value_percent": 10}, "PBEsol": {"overlap_of_the_atoms'_spins": 0.88, "shells_with_the_same_sign_of_a": "7 of 7", "same_strongest_shell": true, "mean_change_in_the_largest_principal_value_percent": 20}}, "host_crystal": {"space_group": "P6_3mc", "primitive_cell_Å": ["3.1071 0.0000 0.0000", "-1.5536 2.6908 0.0000", "0.0000 0.0000 4.9789"], "supercell_matrix": [[-4, 0, 0], [1, -2, 2], [2, 5, 0]], "nearest_image_Å": 12.4}, "run_times": ["a rough start in PBEsol or PBEsol+U, an HSE06 relaxation, and the couplings in HSE06 and then in the three other methods, and in PBEsol on a mesh, in VASP (160 atoms): 2,006 s on 16 vCPUs (Intel Xeon)."]}